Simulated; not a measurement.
{"formula": "BaNi2Zn", "space_group": "R-3m", "property": "electric field gradients and quadrupole couplings", "method": {"name": "r²SCAN", "program": "our DFT code", "known_error": "In our tests on 74 crystals, 83 quadrupole couplings of various elements lay typically 10% from the measured ones, and within 25% four times in five, though small ones can be far off."}, "notes": ["The gradients are for atoms at rest. Vzz is the tensor's principal value of largest size. A coupling is the size of eQVzz/h, for the isotope's tabulated quadrupole moment Q (Stone, IAEA, INDC(NDS)-0833, 2021).", "The gradient at Ni is less sure than the known error says. In our repeats of gradients over 0.3 × 10²¹ V/m² that passed our other checks, our DFT code's and VASP's sizes differed by over a quarter at 17 of 48 sites of Ni and 12 of 44 of Ir, against 4% of all others."], "caution": "Some of these results are doubtful; see the notes after them.", "structure": {"cell": {"a": 4.203, "c": 16.172}, "sites": [["Ba", "3a", 0, 0, 0], ["Ni", "6c", 0, 0, 0.1803], ["Zn", "3b", 0, 0, 0.5]], "relaxed_in": "r²SCAN", "starting_structure": "a calculated one from the Open Quantum Materials Database"}, "values": {"sites": {"Ba": {"Vzz_1e21_V_per_m2": -14.5, "asymmetry": 0.0, "isotope": "137Ba", "quadrupole_coupling_size_MHz": 82.8, "highest_NQR_line_MHz": 41.4}, "Ni": {"Vzz_1e21_V_per_m2": 4.2, "asymmetry": 0.0, "isotope": "61Ni", "quadrupole_coupling_size_MHz": 16.5, "highest_NQR_line_MHz": 8.23}, "Zn": {"Vzz_1e21_V_per_m2": 9.75, "asymmetry": 0.0, "Vzz_axis": "along c", "isotope": "67Zn", "quadrupole_coupling_size_MHz": 28.8, "highest_NQR_line_MHz": 8.63}}}, "ground_state": {"method": "r²SCAN", "program": "our DFT code", "energy_above_hull_meV_per_atom": 0, "magnetic_order": "none"}, "notes_on_the_results": {"notes": ["At Ba and Ni, a coarser mesh of k-points may change the gradient by up to a quarter, or by 0.04 × 10²¹ V/m² where it is small."]}, "run_times": {"this_property": ["Our DFT code, r²SCAN single point with electric field gradients (4 atoms, 16,000 k-points): 28 s on 16 vCPUs (AMD EPYC).", "Our DFT code, r²SCAN single point with electric field gradients (4 atoms, 5,292 k-points): 34 s on 4 vCPUs (AMD EPYC).", "Together these used 9.7 vCPU-minutes."]}}